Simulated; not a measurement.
{"formula": "BeSnAsP", "space_group": "I2_12_12_1", "property": "point defect", "of": {"defect": "As vacancy"}, "method": {"name": "r²SCAN supercell at one k-point, searched from several starting structures in PBEsol, corrected for its size, and set against HSE06's band edges", "program": "VASP 6.6.1, with our DFT code for the band edges and the permittivity, and pydefect 0.10.1 for the correction", "known_error": "Seven anion vacancies' levels were 0.6 eV from measured ones on average; formation energies were 0.5 eV off for Schottky and Frenkel pairs, nearly all in halides, and a like calculation of neutral oxygen vacancies was 0.8 eV off."}, "notes": ["Charges from +3 to −1 were calculated, in a supercell of 48 atoms whose images lie 10.3 Å apart. There, at one mean-value k-point, away from Γ, VASP relaxed twelve defect structures with PBEsol, and then, with r²SCAN, the best at each charge that the defect held. A relaxation stops, often at its first step in the second functional, once it is predicted to gain under 4 meV more in the first or 8 meV in the second, and that gain is counted. One that runs out of steps may have up to 50 meV left. The size correction (after Kumagai and Oba) uses a static permittivity of 12.4 to 12.6 by axis."], "values": {"host_band_gap_eV": 1.38, "stable_charges": [1, 0, -1], "transition_levels": [{"charges": "+1/0", "above_valence_band_eV": 0.47, "below_conduction_band_eV": 0.91}, {"charges": "0/-1", "above_valence_band_eV": 0.87, "below_conduction_band_eV": 0.5}], "formation_energy_with_fermi_level_at_valence_band_top_eV": {"+1": 0.95, "0": 1.42, "-1": 2.29}, "formation_energy_with_fermi_level_in_mid_gap_eV": 1.42, "growth_for_these_energies": {"favours_the_defect": "most", "chemical_potentials_from_elements_at_0_K_eV": {"As": -0.39}, "in_equilibrium_with": ["the phases into which the crystal would decompose, in its place", "elemental Sn", "solid BeP₂ from the Materials Project", "solid BeSnAs₂ from the Materials Project", "solid Be₃P₂ (structure by analogy)"]}, "opposite_growth": {"chemical_potentials_from_elements_at_0_K_eV": {"As": -0.15}, "in_equilibrium_with": ["the phases into which the crystal would decompose, in its place", "elemental Sn", "solid SnAs (structure by analogy)"], "adds_to_formation_energy_eV": 0.23}, "unpaired_electrons": {"+1": 0, "0": 1, "-1": 0}, "capture_of_a_carrier": {"charge_before": -1, "captures": "hole", "zero_phonon_line_eV": 0.87, "relaxation_energy_eV": 0.18, "mean_phonon_energy_meV": 27, "huang_rhys_factor": 6.6, "classical_barrier_to_nonradiative_capture_eV": 0.67, "emission_peak_if_radiative_eV": 0.69, "emission_width_at_300_K_eV": 0.24}}, "structure": {"cell": {"a": 5.509, "b": 5.508, "c": 11.087}, "sites": [["Be", "4c", 0, 0.25, 0.1321], ["Sn", "4c", 0, 0.25, 0.6268], ["As", "4b", 0.25, 0.443, 0], ["P", "4a", 0.2026, 0, 0.25]], "relaxed_in": "r²SCAN", "starting_structure": "a calculated one from the Open Quantum Materials Database"}, "ground_state": {"method": "r²SCAN", "program": "our DFT code", "energy_above_hull_meV_per_atom": 8, "magnetic_order": "none"}, "notes_on_the_results": {"notes": ["Aligned by the mean electrostatic potential, HSE06's valence-band top lies 0.23 eV below r²SCAN's, and its conduction-band bottom 0.15 eV above r²SCAN's, whose gap is 0.99 eV with the supercell's settings. These values leave out spin–orbit coupling, which narrows the ground state's gap by 0.04 eV. Unless it is said below, a deep level stays put while those edges move, so its depth changes by that edge's shift.", "At a charge of +1, its 2 nearest Be (at first 2.27 Å away) move about 0.35 Å outwards, and its 2 nearest Sn (at first 2.59 Å away) move about 0.3 Å inwards. At a charge of 0, with one unpaired electron and 66% of the atoms' spin on two Sn and two P, its 2 nearest Be (at first 2.27 Å away) move about 0.35 Å outwards, and its 2 nearest Sn (at first 2.59 Å away) move about 0.35 Å inwards. At a charge of −1, its 2 nearest Be (at first 2.27 Å away) move about 0.3 Å outwards, and its 2 nearest Sn (at first 2.59 Å away) move about 0.45 Å inwards.", "These energies put the crystal 8 meV per atom above its competing phases of other formulas, which is within the functional's error, so it is taken as level with them, which narrows the chemical potentials' range or fixes them.", "At a charge of −1 the defect can capture a hole from the valence-band top, which frees 0.87 eV. The atoms then move, by 3.2 amu^½ Å in mass-weighted distance, and give 0.18 eV to phonons, so the emission peaks at 0.69 eV. Of that relaxation, 0.02 eV is the correction for the cell's size, mostly for the ions' polarisation beyond it. The motion and its forces are only those within the cell. By the forces that set off that motion, the phonons' mean energy is 27 meV, and so the Huang–Rhys factor is 6.6. That makes the band 0.16 eV wide at half its height in the cold, and 0.24 eV at 300 K. The two states' parabolas cross 0.67 eV up, which is the classical barrier to capture without light. Any error in HSE06's gap passes into these energies. Stiff modes rule the phonons' mean energy, so the Huang–Rhys factor is a lower bound. In our tests in GaN, this method's emission peaks were 0.15 to 0.9 eV too low.", "The remaining notes are on the crystal's structure and ground state.", "At its size, the gap in r²SCAN is typically 20 to 40% too narrow, by our tests, and can be under half the real one."]}, "run_times": {"this_property": ["Our DFT code, r²SCAN single point (8 atoms, 48 k-points): 8 s on 4 vCPUs (AMD EPYC).", "Our DFT code, HSE06 single point with band energies (8 atoms, 5×5×5 k-mesh, bands at 4 k-points): 99 s on 16 vCPUs (AMD EPYC).", "Our DFT code, r²SCAN single point with band energies (8 atoms, 128 k-points, bands at 4 k-points): 10 s on 4 vCPUs (AMD EPYC).", "Our DFT code, r²SCAN DFPT Γ-point phonons, permittivity and Born charges with their ground state (8 atoms, 128 k-points, 432-point k-mesh for the density and further k-points of its own for the field's response): 3.2 min on 16 vCPUs (AMD EPYC).", "pydefect, finite-size charge corrections, 12 runs: 2 to 3 s each on 4 vCPUs (AMD EPYC), summing to 27 s.", "Its runs, timed or not, include those on the perfect crystal, and any on an element, but not those behind its hull of competing phases."]}}